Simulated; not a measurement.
{"formula": "NbPd6Pt2", "space_group": "C2/m", "property": "Bader charges", "method": {"name": "r²SCAN, with Bader's analysis of the density", "program": "our DFT code", "known_error": "In our tests on over 100 crystals, our DFT code's and VASP's mean charges of an element differed by 0.01 e in the median, and by about 0.3 e at most, in perchlorates, where our DFT code's match a calculation with all the electrons."}, "notes": ["Sites are numbered by element in the order of the structure's list, and are given only where an element's atoms differ by 0.05 e or more.", "A Bader charge is not an oxidation state: in a salt it's usually smaller, and in an alloy it also counts how the atoms share the space.", "Our own script averages the atoms' charges, and gives any maximum of the density on a bond between two like atoms of a non-metal or metalloid to those atoms.", "Electrons between the atoms, as in an electride, count as an atom's unless the density has a maximum there.", "The values leave out spin–orbit coupling."], "structure": {"cell": {"a": 11.765, "b": 3.908, "c": 6.244, "beta": 108.09}, "sites": [["Nb", "2a", 0, 0, 0], ["Pd", "4i", 0.1113, 0, 0.6713], ["Pd", "4i", 0.2215, 0, 0.3308], ["Pd", "4i", 0.3361, 0, 0.9978], ["Pt", "4i", 0.4467, 0, 0.6735]], "relaxed_in": "r²SCAN", "starting_structure": "a calculated one from the Alexandria database"}, "values": {"mean_charges_e": {"Nb": 1.67, "Pd": -0.12, "Pt": -0.48}, "charges_of_unlike_sites_e": {"Pd1": -0.08, "Pd2": -0.1, "Pd3": -0.18}, "mean_basin_volumes_Å3": {"Nb": 11.9, "Pd": 15.0, "Pt": 17.3}}, "ground_state": {"method": "r²SCAN", "program": "our DFT code", "energy_above_hull_meV_per_atom": 0, "magnetic_order": "none"}, "run_times": {"this_property": ["Our DFT code, r²SCAN single point with Bader charges (9 atoms, 720 k-points): 18 s on 16 vCPUs (AMD EPYC)."]}}